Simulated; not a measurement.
{"formula": "GeAs", "space_group": "C2/m", "property": "Seebeck coefficient against doping and temperature", "of": {"carriers": "holes"}, "method": {"name": "Boltzmann equation at a constant relaxation time, on r²SCAN's bands with spin–orbit coupling and without rVV10", "program": "The DFT code and BoltzTraP2 26.3.1", "known_error": "In our tests on 18 doped crystals with gaps under 1 eV in r²SCAN, it missed 76 measured coefficients by 24 μV/K in the median, and nine in ten by under 100. Our checks add no k-points between the lines that a note describes, so a value can occasionally be off by several times what they show, above all where many bands cross near an edge, as in a supercell."}, "notes": ["Each mass is that of one parabolic band with as many holes and the same conductivity or Seebeck coefficient. Those are of the holes alone, and count the undoped crystal's own among them.", "While one sign of carrier conducts, the coefficient depends on how the relaxation time changes with energy, and not on its length. The second set of values has scattering in proportion to the density of states, which in doped crystals missed measurements by more, nearly always falling short, and sometimes had the wrong sign.", "The highest power factor is sought among the dopings of 10¹⁷ to 10²¹ per cm³ that give the coefficient the carriers' own sign, and leave the Fermi level within 0.5 eV of the gap.", "Doping only moves the Fermi level in the static crystal's bands, which is crude at 10²¹ per cm³. Phonon drag and polarons are left out, and whether the crystal can be so doped or so heated isn't calculated."], "caution": "Some of these results are doubtful; see the notes after them.", "structure": {"cell": {"a": 15.964, "b": 3.783, "c": 9.617, "beta": 102.86}, "sites": [["Ge", "4i", 0.0678, 0, 0.0901], ["Ge", "4i", 0.2576, 0, 0.7117], ["Ge", "4i", 0.3713, 0, 0.578], ["As", "4i", 0.034, 0, 0.3301], ["As", "4i", 0.3426, 0, 0.3171], ["As", "4i", 0.3433, 0, 0.9561]], "relaxed_in": "r²SCAN+rVV10", "starting_structure": "a calculated one from the Materials Project"}, "values": {"net_doping_per_cm3": [1e+18, 1e+19, 1e+20, 1e+21], "seebeck_coefficient_microvolt_per_K": {"300 K": [472, 277, 108, 23], "600 K": [547, 357, 167, 42], "900 K": [107, 376, 205, 60]}, "seebeck_coefficient_with_scattering_by_density_of_states_microvolt_per_K": {"300 K": [429, 233, 76, -4], "600 K": [494, 322, 144, 8], "900 K": [null, 339, 185, 20]}, "seebeck_coefficient_by_axis_microvolt_per_K": {"best conducting": {"300 K": [458, 263, 97, 24], "600 K": [539, 345, 158, 42], "900 K": [309, 380, 198, 58]}, "second": {"300 K": [526, 329, 137, 21], "600 K": [576, 387, 187, 41], "900 K": [61, 391, 220, 60]}, "third": {"300 K": [462, 263, 77, 22], "600 K": [468, 328, 137, 48], "900 K": [-502, 185, 182, 93]}}, "conductivity_over_relaxation_time_1e18_per_ohm_m_s": {"300 K": [0.08, 0.79, 7.0, 45], "600 K": [0.069, 0.68, 6.3, 45], "900 K": [0.18, 0.63, 5.8, 44]}, "conductivity_over_relaxation_time_by_axis_1e18_per_ohm_m_s": {"best conducting": {"300 K": [0.18, 1.8, 14, 78], "600 K": [0.14, 1.4, 12, 78], "900 K": [0.27, 1.2, 11, 77]}, "second": {"300 K": [0.049, 0.5, 6.3, 53], "600 K": [0.059, 0.59, 6.1, 52], "900 K": [0.18, 0.61, 5.9, 51]}, "third": {"300 K": [0.011, 0.11, 0.82, 3.7], "600 K": [0.0082, 0.077, 0.64, 3.6], "900 K": [0.076, 0.074, 0.54, 3.8]}}, "undoped_seebeck_coefficient_microvolt_per_K": {"600 K": -133, "900 K": -92}, "undoped_seebeck_coefficient_with_scattering_by_density_of_states_microvolt_per_K": {"600 K": -412, "900 K": -140}, "undoped_seebeck_coefficient_by_axis_microvolt_per_K": {"best conducting": {"600 K": 195, "900 K": 166}, "second": {"600 K": -238, "900 K": -145}, "third": {"600 K": -692, "900 K": -559}}, "undoped_conductivity_over_relaxation_time_1e18_per_ohm_m_s": {"600 K": 0.0091, "900 K": 0.17}, "undoped_conductivity_over_relaxation_time_by_axis_1e18_per_ohm_m_s": {"best conducting": {"600 K": 0.012, "900 K": 0.22}, "second": {"600 K": 0.0095, "900 K": 0.18}, "third": {"600 K": 0.0055, "900 K": 0.1}}, "undoped_carriers_of_each_sign_per_cm3": {"600 K": 5.7e+16, "900 K": 1.3e+18}, "fermi_level_below_the_valence_band_top_eV": {"300 K": [-0.08, -0.02, 0.07, 0.44], "600 K": [-0.22, -0.1, 0.04, 0.43], "900 K": [-0.33, -0.19, 0.01, 0.41]}, "conductivity_mass_in_electron_masses": {"300 K": [0.35, 0.36, 0.41, 0.63], "600 K": [0.41, 0.42, 0.45, 0.63], "900 K": [0.46, 0.46, 0.49, 0.64]}, "seebeck_mass_in_electron_masses": {"300 K": [0.85, 0.85, 0.85, 0.77], "600 K": [0.8, 0.8, 0.77, 0.7], "900 K": [0.75, 0.74, 0.72, 0.68]}, "highest_power_factor_over_relaxation_time_1e10_W_per_m_K2_s": {"300 K": 8.7, "600 K": 17, "900 K": 25}, "doping_at_that_power_factor_per_cm3": {"300 K": 5e+19, "600 K": 1e+20, "900 K": 2e+20}, "seebeck_coefficient_at_that_power_factor_microvolt_per_K": {"300 K": 148, "600 K": 170, "900 K": 171}, "gap_of_these_bands_eV": 0.67}, "ground_state": {"method": "r²SCAN+rVV10", "program": "dft", "energy_above_hull_meV_per_atom": 0, "magnetic_order": "none"}, "notes_on_the_results": {"notes": ["The undoped crystal's own electrons and holes change the coefficient by 10 μV/K or more up to 10¹⁹ per cm³ at 900 K, and the second set's often at heavier doping and lower temperature too. Those values hang on the gap, and on giving electrons and holes the same relaxation time. r²SCAN usually makes a gap too narrow. HSE06 gives these bands a gap of 0.93 eV.", "The bands have a gap of 0.67 eV, against a gap of 0.68 eV without spin–orbit coupling.", "Within 0.3 eV of their top, the valence bands have maxima at the zone-boundary point k = (1, 0, −0.5) (one valley). Here k is in the reciprocal axes of the conventional cell. Valleys with a barrier of under 15 meV between them count as one. Where two bands cross, the interpolation can make the crossing look like a valley.", "The sums count the calculated bands' states within 1.2 eV of the band edges, with BoltzTraP2's limit on the Fermi function's argument (fd._FD_XMAX) set to 60. For the second set, our script finds the mean squared velocity at each energy in bins of 0.005 meV, on up to eight randomly shifted k-meshes.", "BoltzTraP2 interpolated the bands from 1,388 k-points that symmetry leaves distinct, and misses further points near the edges by about 1 meV. The crystal's lattice planes lie up to 9.4 Å apart, so each k-point near a band edge was put on a line of 12 across the zone, at right angles to those planes. As a check, the sums were repeated with lines of half as many, and with a Fourier series that is smoother from one line to the next, each time with other random shifts. That changes the given tables of Seebeck coefficients and conductivities by 3% or less, with a coefficient's size taken as at least 86 μV/K and at most 500. Any that it changes by over 5%, or doesn't give, is null, as is an axis's coefficient wherever its conductivity is. So is any mass or power factor that rests on one, or itself changes by over 10%, or whose best doping isn't settled.", "The undoped values hang on the gap, and the coefficient above all on the assumption that electrons and holes have the same relaxation time. At 600 K they hold only for a perfect crystal, since a real one's defects can outnumber so few carriers. At 300 K so few carriers cross the gap that they aren't given.", "The values without an axis are for grains of all orientations side by side. In so low a symmetry the axes are the conductivity's principal ones, which are found anew at each doping and temperature. It can conduct under 5% as well along the third as it does at best, so the coefficient there is of little use, and a few carriers of the other sign can set it.", "The remaining notes are on the crystal's structure and ground state.", "At its size, the gap in r²SCAN+rVV10 is typically 20 to 40% too narrow, by our tests, and can be under half the real one."]}, "run_times": {"this_property": ["r²SCAN single point, 2 runs (12 atoms): 10 s (36 k-points) and 20 s (144 k-points) on 4 vCPUs (AMD EPYC).", "r²SCAN single point with band energies (12 atoms, 96 k-points, bands at 158 k-points): 15 s on 16 vCPUs (AMD EPYC).", "r²SCAN single point with band energies, 2 runs (12 atoms, 96 k-points): 21 s (bands at 26 k-points) and 22 s (bands at 17 k-points) on 4 vCPUs (AMD EPYC).", "r²SCAN+SOC single point with band energies, 9 runs (12 atoms, 81 k-points): from 31 s (bands at 43 k-points) to 8.4 min (bands at 203 k-points) on 16 vCPUs, summing to 20 min.", "BoltzTraP2, band interpolation and Boltzmann transport, 3 runs (12 atoms, 9 bands): from 27 s to 57 s (both of those: 1,388 irreducible k-points) on 4 vCPUs (AMD EPYC), summing to 2.2 min.", "BoltzTraP2, band interpolation and search for valleys (12 atoms, 9 bands, 581 irreducible k-points): 15 s on 4 vCPUs (AMD EPYC).", "Together these used 5.7 vCPU-hours."]}}